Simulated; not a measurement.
{"formula": "NbTe2", "space_group": "P-3m1", "property": "a calculation that gave no result", "of": {"calculation": "magnetocrystalline anisotropy", "settings": {"functional": "r2SCAN", "self-consistent": false}}, "method": {"name": "magnetocrystalline anisotropy, for the crystal as relaxed in r²SCAN+rVV10", "program": "dft"}, "notes": ["The remaining notes are on the crystal's structure and ground state.", "A real form can lie above another if it is made at high pressure or temperature. DFT can also misrank two forms, as r²SCAN puts rutile above anatase, and hcp Co above bcc."], "caution": "The crystal's structure or ground state is in some doubt; see the notes after the results.", "structure": {"cell": {"a": 3.696, "c": 6.896}, "sites": [["Nb", "1a", 0, 0, 0], ["Te", "2d", "1/3", "2/3", 0.263]], "relaxed_in": "r²SCAN+rVV10", "starting_structure": "a calculated one from the Materials Project"}, "ground_state": {"method": "r²SCAN+rVV10", "program": "dft", "energy_above_hull_meV_per_atom": 33, "magnetic_order": "antiferromagnetic", "kind_of_order_is_decided_in_this_method": false}, "notes_on_the_results": {"notes": ["The anisotropy is not settled, since the spins' response to spin–orbit coupling could not be solved.", "The remaining notes are on the crystal's structure and ground state.", "The crystal lies 33 meV per atom above another structure of this formula, a measured one (COD 2310357) in space group C2/m.", "The magnetic order is undecided, since the lowest states are too close to rank with confidence. Only some starts reach its moments, and DFT often gives such a metal moments that the real one lacks, so this one's may not be real."]}, "run_times": {"this_calculation": ["r²SCAN single point with force-theorem magnetic anisotropy, stopped by an error (6 atoms, 300 k-points, spin-polarised): 16 s on 16 vCPUs (Intel Xeon)."]}}